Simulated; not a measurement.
{"formula": "Nb(AsF6)F4", "space_group": "P-1", "property": "spin–orbit splittings at the band edges", "method": {"name": "r²SCAN with spin–orbit coupling", "program": "dft", "known_error": "In our tests on 11 semiconductors with no atom heavier than tellurium, r²SCAN's split-off energies were typically 5% under the measured ones (in Carrier and Wei, arXiv:cond-mat/0403409), while its gaps are usually too narrow, and its spin splittings have had only one test against measurement (Sakano et al., arXiv:1205.3005)."}, "notes": ["The bands, and so the gap, were made self-consistent with spin–orbit coupling, with no atom moved.", "The crystal has an inversion, which with time reversal keeps every level twofold, so no band's spins are split.", "Coordinates of k are in the reciprocal axes of the conventional cell.", "The remaining notes are on the crystal's structure and ground state.", "The gap of a halide in r²SCAN+rVV10 is typically 25 to 35% too narrow, by our tests."], "structure": {"cell": {"a": 5.574, "b": 6.812, "c": 9.284, "alpha": 87.6, "beta": 73.17, "gamma": 78.76}, "sites": [["Nb", "2i", 0.1662, 0.3666, 0.2299], ["As", "2i", 0.4613, 0.2559, 0.6932], ["F", "2i", 0.0032, 0.2207, 0.1438], ["F", "2i", 0.0928, 0.2772, 0.4245], ["F", "2i", 0.1572, 0.5947, 0.1172], ["F", "2i", 0.2152, 0.4603, 0.66], ["F", "2i", 0.254, 0.0969, 0.7242], ["F", "2i", 0.2892, 0.9127, 0.2762], ["F", "2i", 0.3395, 0.5517, 0.3424], ["F", "2i", 0.3591, 0.3395, 0.8769], ["F", "2i", 0.4381, 0.7848, 0.4959], ["F", "2i", 0.494, 0.2409, 0.1458]], "relaxed_in": "r²SCAN+rVV10", "starting_structure": "a guess, made by putting other elements into another crystal's structure, and relaxing or resizing it with learned potentials"}, "values": {"r²SCAN_gap_without_the_coupling_eV": 5.42, "r²SCAN_gap_with_the_coupling_eV": 5.41, "valence_top_at": "Γ", "conduction_bottom_at": "zone-boundary point k = (0, 0, 0.5)", "valence_spin_splitting_meV": 0, "valence_spin_splitting_coefficient_α_eV_Å": 0, "conduction_spin_splitting_meV": 0, "conduction_spin_splitting_coefficient_α_eV_Å": 0}, "ground_state": {"method": "r²SCAN+rVV10", "program": "dft", "energy_above_hull_meV_per_atom": 0, "magnetic_order": "none"}, "notes_on_the_results": {"notes": ["Without the coupling, neither edge is a threefold level that lies clear of the other bands, so no split-off energy is given."]}, "run_times": {"this_property": ["r²SCAN single point (24 atoms, 32 k-points): 15 s on 4 vCPUs (AMD EPYC).", "r²SCAN single point (24 atoms, 140 k-points): 21 s on 16 vCPUs (AMD EPYC).", "r²SCAN single point with band energies, 2 runs (24 atoms, 32 k-points): 10 s (bands at 30 k-points) and 21 s (bands at 130 k-points) on 16 vCPUs (AMD EPYC).", "r²SCAN+SOC single point with band energies (24 atoms, 32 k-points, with a search for the band edges over many further k-points): 21 s on 16 vCPUs (AMD EPYC).", "Together these used 20 vCPU-minutes."]}}